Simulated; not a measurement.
{"material": "Pnma Nb₂C(201) on P2₁3 CoSi(100)", "family": "joints between two conductors", "design": {"substrate": "CoSi", "film": "Nb2C", "fit": 1}, "method": "One abrupt interface between two stoichiometric slabs in vacuum, at 0 K, with the film strained to the substrate. Indices are on the axes of each space group's standard setting. Each crystal was relaxed beforehand in r²SCAN+rVV10 in VASP. The learned potential PET-MAD ranked its faces and endings, and with D3 chose the arrangement, and but for magnetic metals and some other magnets set the film's thinning and inner displacements and each slab's far face, which DFT holds as they are. r²SCAN+rVV10 in our DFT code (PAW, 480 eV, dipole correction) relaxed up to 6 Å on each side of the interface, and the same atoms of each slab alone, for up to three pairs of endings. The values are those of the pair with the highest work of separation less the cost of its two cuts, which is the potential's less what the bare slabs gain in DFT.", "check_against_measurements": {"summary": "The works were compared with published values for 30 pairs. The 6 pairs of solid elements, whose values rest on estimated surface energies, were 0.27 J/m² off (root mean square), but the 24 of a metal on a carbide, nitride or boride, mostly measured as liquid drops and then raised by 28% (the median by which the solid metals' calculated surface energies exceed their liquids' measured surface tensions), were 1.3 J/m² too high on average, and their differences hardly beat predicting none (1.15 against 1.26 J/m²). The work functions of 41 faces, nearly all of elements, were 0.31 eV off, and 0.11 eV too low on average. Works between other compounds, and the distance, are unchecked. About a fifth of the library was added after this comparison: most of its magnets, ordered alloys and semimetals, every crystal of over 24 atoms, and those with Pr, Nd or a noble gas.", "properties": {"work of separation": {"bar": "missed, with an error in a change of 1.18 J/m², against a bar of 0.45 and 1.44 for predicting no change", "least_change_taken_as_resolved": "1.45 J/m²"}, "contact potential": {"bar": "missed, with an error in a change of 0.41 eV, against a bar of 0.30 and 0.82 for predicting no change", "least_change_taken_as_resolved": "0.45 eV"}}}, "warnings": ["Nothing tests how far the two crystals would react in time, or whether this interface could be grown. Other faces, endings or oxygen contents can give very different values."], "substrate": {"formula": "CoSi", "space_group": "P2_13", "lattice_lengths_A": [4.376, 4.376, 4.376], "face": "(100)", "cells_in_the_ending": 1, "outer_planes_before_relaxing": "CoSi, CoSi at 0.9 Å, CoSi at 2.2 Å", "on_the_relaxed_bare_face": "each element's outermost atom lies at a depth of 0.0 Å for Si and 0.0 Å for Co", "bare_work_function_eV": 4.61}, "film": {"formula": "Nb2C", "space_group": "Pnma", "lattice_lengths_A": [10.951, 3.088, 4.964], "face": "(201)", "cells_in_the_ending": 1, "outer_planes_before_relaxing": "Nb₂, C₂ at 0.4 Å, Nb₂ at 0.7 Å, Nb₂ at 1.9 Å", "on_the_relaxed_bare_face": "each element's outermost atom lies at a depth of 0.0 Å for Nb and 0.1 Å for C", "note": "The lattice lengths are the unstrained crystal's, and the bare levels the strained film's.", "bare_work_function_eV": 4.01}, "fit": "2 cells of Nb₂C(201) on 5 of CoSi(100), with [010] along [011], in 95.7 Å² and 216 atoms; the film is strained by +4.7% and +0.2% in the plane and −1.6% along its normal", "values": {"work_of_separation_J_per_m2": 3.98, "shortest_distance_across_A": 1.91, "contact_potential_eV": -0.59}, "standard_errors": {"contact_potential_eV": 0.01, "shortest_distance_across_A": 0.01}, "definitions": {"work_of_separation_J_per_m2": "The energy to part the interface into two relaxed slabs, with the film still strained.", "shortest_distance_across_A": "The shortest distance between an atom of the substrate and one of the film.", "contact_potential_eV": "The film's work function less the substrate's, on the bare faces that join.", "standard_errors": "Rough allowances for tied endings, a field in a slab, charge in r²SCAN's bands or a semimetal's gap on the k-mesh. They aren't statistical, and leave out the method's own error."}, "search": ["the learned potential PET-MAD, with D3's dispersion, relaxed 80 placings of 3 pairs of endings, and has a work of separation of 4.18 J/m² for this one", "CoSi ends, before relaxing and in one cell of its face, in CoSi, CoSi at 0.9 Å, CoSi at 2.2 Å", "Nb₂C ends, before relaxing and in one cell of its face, in Nb₂, C₂ at 0.4 Å, Nb₂ at 0.7 Å, Nb₂ at 1.9 Å"], "other_endings": ["in the same DFT with Nb₂C ending in Nb₂, NbC₂ at 0.5 Å, Nb at 0.8 Å, Nb₂ at 1.8 Å, which ranks 0.10 J/m² behind: contact potential −0.62 eV and work of separation 3.98 J/m², with a bare work function of 3.99 eV for Nb₂C and C–Co nearest across (its joined cell's furthest atom, of Co, moved 0.91 Å)", "in the same DFT with Nb₂C ending in Nb, Nb at 1.2 Å, C₂ at 1.5 Å, Nb₂ at 1.9 Å (the cut goes through a plane of Nb₂C₂, and leaves it partly filled, with Nb), which ranks 1.04 J/m² behind: contact potential −0.64 eV and work of separation 2.64 J/m², with a bare work function of 3.97 eV for Nb₂C and C–Co nearest across (its joined cell's furthest atom, of Nb, moved 0.61 Å)", "another pair of endings ties with the first, in this ranking or in the potential's alone, so its values could have come first"], "bonding": "shortest distance across 1.91 Å (C–Co, the film's atom first); contacts within 1.17 times their covalent radii and 0.7 Å of both atoms' shortest: C–Co 3.1 per nm² at 1.91–1.97 Å, C–Si 1.0 per nm² at 2.01 Å, Nb–Co 13.6 per nm² at 2.38–3.26 Å, Nb–Si 14.6 per nm² at 2.44–3.15 Å", "structure": {"cell_A": [[4.376, 4.376, 0.0], [-13.128, 8.752, 0.0], [0.0, 0.0, 40.32]], "symbols": "Co Si Si Co Co Si Si Co Co Si Si Co Co Si Si Co Co Si Si Co Co Si Si Co Co Si Si Co Co Si Si Co Co Si Si Co Co Si Si Co Co Si Si Co Co Si Si Co Co Si Si Co Co Si Si Co Co Si Si Co Co Si Si Co Co Si Si Co Co Si Si Co Co Si Si Co Co Si Si Co Co Si Si Co Co Si Si Co Co Si Si Co Co Si Si Co Co Si Si Co Co Si Si Co Co Si Si Co Co Si Si Co Co Si Si Co Co Si Si Co Nb Nb C C Nb Nb Nb Nb C C Nb Nb Nb Nb C C Nb Nb Nb Nb C C Nb Nb Nb Nb C C Nb Nb Nb Nb C C Nb Nb Nb Nb C C Nb Nb Nb Nb C C Nb Nb Nb Nb C C Nb Nb Nb Nb C C Nb Nb Nb Nb C C Nb Nb Nb Nb C C Nb Nb Nb Nb C C Nb Nb Nb Nb C C Nb Nb Nb Nb C C Nb Nb Nb Nb C C Nb Nb", "substrate_atoms": 120, "positions_from_the_learned_potential_A": [[-8.28, 10.51, 7.1], [-6.08, 11.31, 7.03], [-8.33, 12.69, 7.67], [-6.11, 9.17, 7.91], [-7.01, 11.4, 9.19], [-9.16, 6.15, 9.17], [-6.98, 9.16, 9.99], [-9.21, 8.28, 10.07], [-8.3, 10.47, 11.32], [-6.16, 11.34, 11.36], [-8.34, 12.72, 12.17], [-6.11, 9.21, 12.22], [-7.02, 11.4, 13.5], [-9.16, 6.15, 13.54], [-6.98, 9.16, 14.32], [-9.2, 8.29, 14.39], [-8.28, 10.49, 15.64], [-6.16, 11.38, 15.69], [-8.35, 12.74, 16.56], [-6.09, 9.2, 16.46], [-6.98, 11.45, 17.79], [-9.16, 6.21, 17.81], [-7.0, 9.29, 18.48], [-9.24, 8.38, 18.64], [-3.9, 6.13, 7.1], [-1.71, 6.94, 7.03], [-3.96, 8.32, 7.67], [-1.73, 4.79, 7.91], [-2.64, 7.03, 9.19], [-0.41, 6.15, 9.17], [-2.61, 4.78, 9.99], [-4.84, 3.9, 10.07], [-3.92, 6.1, 11.32], [-1.78, 6.97, 11.36], [-3.97, 8.34, 12.17], [-1.73, 4.83, 12.22], [-2.64, 7.02, 13.5], [-0.41, 6.15, 13.54], [-2.61, 4.78, 14.35], [-4.84, 3.91, 14.41], [-3.93, 6.09, 15.68], [-1.8, 6.98, 15.74], [-3.99, 8.32, 16.56], [-1.76, 4.84, 16.54], [-2.72, 7.06, 17.87], [-0.41, 6.12, 17.85], [-2.59, 4.9, 18.75], [-4.81, 3.8, 18.74], [-8.28, 6.13, 7.1], [-6.08, 6.94, 7.03], [-8.33, 8.32, 7.67], [-6.11, 4.79, 7.91], [-7.01, 7.03, 9.19], [-4.78, 6.15, 9.17], [-6.98, 4.78, 9.99], [-4.84, 8.28, 10.07], [-8.3, 6.1, 11.32], [-6.16, 6.97, 11.36], [-8.34, 8.34, 12.17], [-6.11, 4.83, 12.22], [-7.02, 7.02, 13.5], [-4.79, 6.15, 13.54], [-6.97, 4.77, 14.36], [-4.82, 8.28, 14.39], [-8.28, 6.09, 15.66], [-6.13, 6.95, 15.75], [-8.32, 8.33, 16.5], [-6.13, 4.81, 16.6], [-7.01, 6.99, 17.88], [-4.79, 6.02, 18.03], [-6.97, 4.79, 18.89], [-4.92, 7.77, 19.4], [0.47, 1.76, 7.1], [-10.46, 11.31, 7.03], [0.42, 3.94, 7.67], [-10.48, 9.17, 7.91], [1.74, 2.65, 9.19], [-9.16, 10.52, 9.17], [-11.36, 9.16, 9.99], [-9.21, 12.65, 10.07], [0.46, 1.72, 11.32], [-10.53, 11.34, 11.36], [0.41, 3.97, 12.17], [-10.48, 9.21, 12.22], [1.73, 2.64, 13.5], [-9.16, 10.53, 13.54], [-11.35, 9.17, 14.35], [-9.21, 12.67, 14.41], [0.47, 1.72, 15.66], [2.61, 2.62, 15.73], [0.43, 3.97, 16.51], [-10.47, 9.25, 16.55], [1.73, 2.69, 17.84], [-9.17, 10.58, 17.98], [-11.43, 9.33, 18.66], [-9.19, 12.68, 18.84], [0.47, 6.13, 7.1], [-1.71, 2.56, 7.03], [-3.96, 3.94, 7.67], [2.64, 4.79, 7.91], [-2.64, 2.65, 9.19], [-0.41, 1.77, 9.17], [1.77, 4.78, 9.99], [-0.46, 3.9, 10.07], [0.46, 6.1, 11.32], [-1.78, 2.59, 11.36], [-3.97, 3.97, 12.17], [2.64, 4.83, 12.22], [-2.64, 2.64, 13.5], [-0.41, 1.78, 13.54], [1.79, 4.78, 14.36], [-0.46, 3.91, 14.4], [0.47, 6.09, 15.64], [-1.75, 2.58, 15.72], [-3.97, 3.95, 16.55], [2.67, 4.84, 16.6], [-2.65, 2.62, 17.78], [-0.43, 1.74, 18.08], [1.85, 4.74, 18.93], [-0.47, 3.9, 18.62], [-11.38, 9.95, 33.29], [-3.58, 6.29, 33.26], [-11.37, 7.76, 33.26], [0.18, 2.77, 33.05], [-7.1, 10.05, 32.77], [-1.37, 4.35, 32.76], [1.39, 3.76, 31.67], [-4.08, 9.21, 31.74], [-0.2, 5.35, 31.35], [-4.09, 7.03, 31.33], [-9.6, 10.36, 31.02], [-1.85, 7.0, 31.06], [-6.7, 9.65, 29.96], [-1.17, 4.13, 29.84], [-4.49, 9.62, 29.67], [-8.33, 11.28, 29.54], [-4.51, 7.45, 29.27], [1.0, 1.93, 29.22], [-11.45, 7.84, 28.09], [-1.56, 6.69, 28.09], [2.24, 2.88, 27.73], [-1.59, 4.52, 27.7], [-4.9, 10.05, 27.47], [0.6, 4.52, 27.38], [-4.2, 7.15, 26.32], [1.3, 1.63, 26.23], [-2.02, 7.15, 26.0], [-5.84, 8.79, 25.97], [-2.05, 4.98, 25.62], [-7.46, 10.39, 25.61], [-4.59, 9.74, 24.49], [0.93, 4.2, 24.43], [-6.22, 11.34, 24.18], [0.9, 2.05, 24.02], [-2.39, 7.54, 23.85], [-10.04, 10.79, 23.67], [-1.74, 4.66, 22.69], [-7.14, 10.08, 22.74], [0.48, 4.64, 22.37], [-3.34, 6.28, 22.37], [0.47, 2.5, 21.92], [-4.9, 7.91, 22.12], [-2.22, 7.29, 20.82], [-9.71, 10.36, 20.68], [-3.74, 8.89, 20.5], [-7.55, 10.37, 20.64], [-0.12, 5.42, 20.44], [-5.37, 10.43, 20.29], [-9.19, 12.14, 33.29], [-5.77, 4.11, 33.26], [-9.19, 9.95, 33.26], [2.37, 4.96, 33.05], [-9.29, 7.86, 32.77], [0.82, 6.54, 32.76], [-0.8, 1.57, 31.67], [-6.27, 7.02, 31.74], [-2.38, 3.17, 31.35], [-6.28, 4.84, 31.33], [-11.79, 8.17, 31.02], [-4.04, 4.81, 31.06], [-8.89, 7.46, 29.96], [1.02, 6.32, 29.84], [-6.68, 7.43, 29.67], [-10.52, 9.09, 29.54], [-6.7, 5.26, 29.27], [3.19, 4.12, 29.22], [-9.27, 10.03, 28.09], [-3.75, 4.5, 28.09], [0.05, 0.69, 27.73], [0.6, 6.71, 27.7], [-7.09, 7.86, 27.47], [-1.59, 2.33, 27.38], [-6.39, 4.96, 26.32], [3.49, 3.82, 26.23], [-4.2, 4.96, 26.0], [-8.02, 6.6, 25.97], [0.14, 7.17, 25.62], [-9.65, 8.2, 25.61], [-6.8, 7.56, 24.47], [-1.26, 2.0, 24.41], [-8.43, 9.16, 24.16], [3.08, 4.22, 24.01], [-4.61, 5.36, 23.86], [-12.24, 8.6, 23.74], [0.46, 6.86, 22.72], [-9.37, 7.89, 22.71], [-1.7, 2.46, 22.36], [-5.55, 4.1, 22.33], [2.64, 4.67, 21.83], [-7.13, 5.68, 22.05], [-4.38, 5.13, 20.87], [-11.87, 8.1, 20.86], [-5.88, 6.69, 20.67], [-9.69, 8.21, 20.56], [-2.18, 2.85, 20.3], [-7.47, 8.16, 20.57]], "relaxed_positions_A": [[-8.28, 10.51, 7.1], [-6.08, 11.31, 7.03], [-8.33, 12.69, 7.67], [-6.11, 9.17, 7.91], [-7.01, 11.4, 9.19], [-9.16, 6.15, 9.17], [-6.98, 9.16, 9.99], [-9.21, 8.28, 10.07], [-8.3, 10.47, 11.32], [-6.16, 11.34, 11.36], [-8.34, 12.72, 12.17], [-6.11, 9.21, 12.22], [-7.02, 11.4, 13.5], [-9.16, 6.15, 13.54], [-6.98, 9.16, 14.33], [-9.2, 8.3, 14.39], [-8.29, 10.5, 15.68], [-6.16, 11.38, 15.7], [-8.36, 12.75, 16.58], [-6.08, 9.18, 16.49], [-7.0, 11.48, 17.83], [-9.19, 6.24, 17.81], [-7.0, 9.29, 18.49], [-9.24, 8.39, 18.7], [-3.9, 6.13, 7.1], [-1.71, 6.94, 7.03], [-3.96, 8.32, 7.67], [-1.73, 4.79, 7.91], [-2.64, 7.03, 9.19], [-0.41, 6.15, 9.17], [-2.61, 4.78, 9.99], [-4.84, 3.9, 10.07], [-3.92, 6.1, 11.32], [-1.78, 6.97, 11.36], [-3.97, 8.34, 12.17], [-1.73, 4.83, 12.22], [-2.64, 7.02, 13.5], [-0.41, 6.15, 13.54], [-2.61, 4.78, 14.36], [-4.85, 3.92, 14.42], [-3.95, 6.09, 15.71], [-1.8, 6.97, 15.76], [-3.98, 8.31, 16.57], [-1.77, 4.82, 16.57], [-2.73, 7.04, 17.92], [-0.42, 6.12, 17.86], [-2.59, 4.87, 18.79], [-4.82, 3.78, 18.82], [-8.28, 6.13, 7.1], [-6.08, 6.94, 7.03], [-8.33, 8.32, 7.67], [-6.11, 4.79, 7.91], [-7.01, 7.03, 9.19], [-4.78, 6.15, 9.17], [-6.98, 4.78, 9.99], [-4.84, 8.28, 10.07], [-8.3, 6.1, 11.32], [-6.16, 6.97, 11.36], [-8.34, 8.34, 12.17], [-6.11, 4.83, 12.22], [-7.02, 7.02, 13.5], [-4.79, 6.15, 13.54], [-6.97, 4.77, 14.36], [-4.82, 8.28, 14.4], [-8.29, 6.09, 15.68], [-6.14, 6.94, 15.76], [-8.32, 8.34, 16.5], [-6.14, 4.81, 16.65], [-7.03, 6.98, 17.92], [-4.79, 6.01, 18.06], [-6.99, 4.77, 18.94], [-4.88, 7.72, 19.48], [0.47, 1.76, 7.1], [-10.46, 11.31, 7.03], [0.42, 3.94, 7.67], [-10.48, 9.17, 7.91], [1.74, 2.65, 9.19], [-9.16, 10.52, 9.17], [-11.36, 9.16, 9.99], [-9.21, 12.65, 10.07], [0.46, 1.72, 11.32], [-10.53, 11.34, 11.36], [0.41, 3.97, 12.17], [-10.48, 9.21, 12.22], [1.73, 2.64, 13.5], [-9.16, 10.53, 13.54], [-11.35, 9.17, 14.36], [-9.2, 12.68, 14.41], [0.47, 1.73, 15.69], [2.61, 2.62, 15.74], [0.42, 3.98, 16.53], [-10.46, 9.24, 16.59], [1.72, 2.69, 17.85], [-9.17, 10.61, 18.01], [-11.43, 9.37, 18.72], [-9.18, 12.71, 18.91], [0.47, 6.13, 7.1], [-1.71, 2.56, 7.03], [-3.96, 3.94, 7.67], [2.64, 4.79, 7.91], [-2.64, 2.65, 9.19], [-0.41, 1.77, 9.17], [1.77, 4.78, 9.99], [-0.46, 3.9, 10.07], [0.46, 6.1, 11.32], [-1.78, 2.59, 11.36], [-3.97, 3.97, 12.17], [2.64, 4.83, 12.22], [-2.64, 2.64, 13.5], [-0.41, 1.78, 13.54], [1.79, 4.78, 14.36], [-0.46, 3.92, 14.41], [0.46, 6.09, 15.67], [-1.76, 2.58, 15.73], [-3.99, 3.95, 16.56], [2.66, 4.84, 16.63], [-2.67, 2.61, 17.81], [-0.44, 1.75, 18.1], [1.84, 4.73, 18.91], [-0.46, 3.92, 18.69], [-11.34, 9.94, 33.37], [-3.54, 6.28, 33.34], [-11.33, 7.75, 33.34], [0.23, 2.76, 33.12], [-7.06, 10.04, 32.84], [-1.33, 4.34, 32.84], [1.43, 3.75, 31.75], [-4.04, 9.2, 31.82], [-0.16, 5.34, 31.43], [-4.05, 7.02, 31.41], [-9.56, 10.35, 31.1], [-1.81, 6.99, 31.14], [-6.66, 9.64, 30.04], [-1.13, 4.12, 29.91], [-4.45, 9.61, 29.74], [-8.29, 11.26, 29.62], [-4.47, 7.44, 29.35], [1.04, 1.92, 29.3], [-11.41, 7.83, 28.17], [-1.52, 6.68, 28.17], [2.28, 2.87, 27.81], [-1.55, 4.51, 27.78], [-4.86, 10.04, 27.55], [0.64, 4.51, 27.46], [-4.16, 7.14, 26.4], [1.34, 1.62, 26.31], [-1.97, 7.14, 26.08], [-5.8, 8.78, 26.05], [-2.01, 4.97, 25.69], [-7.42, 10.38, 25.69], [-4.56, 9.74, 24.57], [0.94, 4.21, 24.5], [-6.2, 11.35, 24.24], [0.93, 2.03, 24.08], [-2.38, 7.54, 23.94], [-10.01, 10.78, 23.74], [-1.72, 4.66, 22.77], [-7.1, 10.07, 22.79], [0.47, 4.66, 22.41], [-3.33, 6.3, 22.45], [0.47, 2.51, 22.0], [-4.87, 7.92, 22.19], [-2.22, 7.3, 20.9], [-9.66, 10.35, 20.76], [-3.75, 8.89, 20.57], [-7.51, 10.37, 20.73], [-0.07, 5.46, 20.45], [-5.34, 10.43, 20.31], [-9.15, 12.13, 33.37], [-5.73, 4.1, 33.34], [-9.15, 9.94, 33.34], [2.41, 4.95, 33.12], [-9.25, 7.85, 32.84], [0.86, 6.53, 32.84], [-0.76, 1.56, 31.75], [-6.23, 7.01, 31.82], [-2.34, 3.16, 31.43], [-6.24, 4.83, 31.41], [-11.75, 8.16, 31.1], [-4.0, 4.8, 31.14], [-8.85, 7.45, 30.04], [1.06, 6.31, 29.91], [-6.64, 7.42, 29.74], [-10.47, 9.08, 29.62], [-6.66, 5.25, 29.35], [3.23, 4.11, 29.3], [-9.23, 10.02, 28.17], [-3.71, 4.49, 28.17], [0.09, 0.68, 27.81], [0.64, 6.7, 27.78], [-7.05, 7.85, 27.55], [-1.55, 2.32, 27.46], [-6.35, 4.95, 26.4], [3.53, 3.81, 26.31], [-4.16, 4.95, 26.08], [-7.98, 6.59, 26.05], [0.18, 7.16, 25.69], [-9.61, 8.19, 25.69], [-6.76, 7.55, 24.55], [-1.25, 2.0, 24.48], [-8.4, 9.16, 24.23], [3.11, 4.21, 24.09], [-4.6, 5.36, 23.95], [-12.21, 8.59, 23.79], [0.48, 6.87, 22.8], [-9.31, 7.88, 22.76], [-1.7, 2.48, 22.41], [-5.53, 4.1, 22.4], [2.65, 4.66, 21.95], [-7.08, 5.67, 22.13], [-4.36, 5.13, 20.93], [-11.84, 8.09, 20.9], [-5.86, 6.7, 20.76], [-9.64, 8.2, 20.61], [-2.18, 2.79, 20.3], [-7.45, 8.16, 20.6]], "largest_force_eV_per_A": 0.038}, "run_times": ["structure search with the learned potential PET-MAD and D3 (216 atoms): 1,091 s on 16 vCPUs (AMD EPYC).", "r²SCAN+rVV10 relaxation of a slab in our DFT code, 9 runs (96 to 216 atoms): 246 to 3,705 s each on 16 vCPUs (Intel Xeon).", "r²SCAN+rVV10 single point of a slab in our DFT code, 7 runs (96 to 216 atoms): 138 to 1,151 s each on 16 vCPUs (Intel Xeon)."]}